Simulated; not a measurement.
{"series": "Selective deposition: SiMe₂(C₂H₄CF₃)(NMe₂) [(dimethylamino)dimethyl(3,3,3-trifluoropropyl)silane] on each surface", "what_changes": "the surface", "about": "These values are gathered from the members' own records, and the series may have further members that aren't given here. A pair of members is compared in the methods that have both. The methods disagree on it if two put it in opposite orders, each by more than any stated margin, and it's otherwise too close to tell if one is within that margin. Signs are counted likewise. A percentage is null where the mean size is within the margin. Agreement between methods doesn't show that they're right.", "quantities": [{"quantity": "the whole molecule's adsorption energy, in eV", "methods_and_checks": ["Plane-wave PAW DFT on slabs in the DFT code. Learned potentials proposed the structures, r²SCAN+rVV10 converged them, and any other method is a single point on those. Energies have no zero-point terms. The fastest of the searched reactions is taken for each member, by transition-state theory at 250 °C and 10 Pa, so its sort can change along the series. No rate can exceed the gas's collisions with a site. A star marks what is bound to the surface, and an amorphous face is one small patch, whose sites may not be typical. A product can fall back until its by-product leaves, or until a further step uses it up, which is assumed to take a second. An H atom that splits off an arriving molecule on a metal is assumed not to return. This method's transition states missed our check against measurements: r²SCAN+rVV10 put 18 of 19, mostly of small molecules on silicon and metals, lower against the gas than experiments do, and was off by 0.38 eV on average (76% of their mean size, or 3.7 decades in a rate at 250 °C), and rev-vdW-DF2 by 0.30 eV (59%). A second check judged r²SCAN+rVV10's mean errors by pass marks that we fixed beforehand. Its measurements are mostly of small molecules, and its desorptions mostly of weakly bound ones, near 200 K. The 55 free-energy barriers to desorption from metals were 22% off, mostly too high, which passes, but is no better than guessing one value for all (rev-vdW-DF2 was 30% off, mostly too low, and misses). Without Au and Ag r²SCAN+rVV10's error is 32%, which would miss. The 31 on bare oxides and graphite were 18% off, which passes (rev-vdW-DF2 was 29% off, and misses). The 20 prefactors of desorption were 1.5 decades off, mostly too high, which only just passes, but is no better than guessing one value for all. The 16 free-energy barriers to a first reaction on metals were 26% off, mostly too low, which misses (rev-vdW-DF2 was 26% off, mostly too low, and misses). The 14 free-energy barriers to a layer's decomposition on metals were 51% off, mostly too high, which misses, and is no better than guessing one value for all (rev-vdW-DF2 was 50% off, and misses). The worst was four times too high, in a perfect layer that left its fragments no free site, and 3 more layers gave no value. The 10 chances that a precursor reacts at a collision were 4.2 decades off, too high in 8, which misses, and is no better than guessing one value for all (rev-vdW-DF2 was 4.0 decades off, too high in 8, and misses). About half of those references are our estimates from the dose that saturates a face, whereas the calculation is for its best site. The 12 chances that H₂ or CH₄ reacts at a collision with a metal were 1.6 decades off, too high in 12, which passes (rev-vdW-DF2 was 1.0 decades off, too high in 10, and passes). The 43 full layers' densities were 27% off, which misses. On metals the outcome was right for 42 of 43 molecules that react on heating, and 18 of 27 that leave whole, which misses. Another 5 of its slowest cases hadn't ended. No rate was checked for a precursor of Mo, Ru or Hf, on a native oxide, or for any precursor on a layer. These are calculated steps on ideal slabs, and no forecast of whether or where a film grows, even where the methods agree. A rule that we built on such steps called 22 of 50 published cases of selective deposition rightly (44%), where always saying “no selectivity” gets 25."], "members": [{"member": "amorphous Al₂O₃ with 7.2 OH per nm²", "r²SCAN+rVV10": -1.45, "rev-vdW-DF2": -1.22, "optB88-vdW": -1.58, "HSE06-D3(BJ)": -1.34, "ωB97M-V": -1.59}, {"member": "amorphous HfO₂ with 6.7 OH per nm²", "r²SCAN+rVV10": -1.37, "rev-vdW-DF2": -1.04, "optB88-vdW": -1.43, "HSE06-D3(BJ)": -1.44}, {"member": "amorphous SiO₂ with 4.1 OH per nm²", "r²SCAN+rVV10": -1.16, "rev-vdW-DF2": -1.11, "optB88-vdW": -1.39, "HSE06-D3(BJ)": -1.23, "ωB97M-V": -1.11}, {"member": "amorphous Si₃N₄ with 4.3 NH₂ and 4.3 NH per nm²", "r²SCAN+rVV10": -0.9, "rev-vdW-DF2": -0.76, "optB88-vdW": -1.06, "HSE06-D3(BJ)": -0.9, "ωB97M-V": -0.96}, {"member": "bare Cu(111)", "note": "The bound molecule comes within 2.6 Å of its periodic image, so its energy includes that contact.", "r²SCAN+rVV10": -1.13, "rev-vdW-DF2": -0.79, "optB88-vdW": -1.02}, {"member": "bare Mo(110)", "r²SCAN+rVV10": -1.48, "rev-vdW-DF2": -1.21, "optB88-vdW": -1.33}, {"member": "bare Ru(0001)", "r²SCAN+rVV10": -1.64, "rev-vdW-DF2": -1.23, "optB88-vdW": -1.36}, {"member": "bare TiN(100)", "r²SCAN+rVV10": -1.4, "rev-vdW-DF2": -1.1, "optB88-vdW": -1.37}, {"member": "bare W(110)", "r²SCAN+rVV10": -1.53, "rev-vdW-DF2": -1.21, "optB88-vdW": -1.3}, {"member": "methylated amorphous SiO₂ (a model of SiOCH), with 2.8 Si–CH₃ and 1.4 OH per nm²", "r²SCAN+rVV10": -0.93, "rev-vdW-DF2": -0.88, "optB88-vdW": -1.15, "HSE06-D3(BJ)": -0.96, "ωB97M-V": -0.91}]}, {"quantity": "the energy of the fastest reaction's top, from the reactants, in eV", "methods_and_checks": ["Plane-wave PAW DFT on slabs in the DFT code. Learned potentials proposed the structures, r²SCAN+rVV10 converged them, and any other method is a single point on those. Energies have no zero-point terms. The fastest of the searched reactions is taken for each member, by transition-state theory at 250 °C and 10 Pa, so its sort can change along the series. No rate can exceed the gas's collisions with a site. A star marks what is bound to the surface, and an amorphous face is one small patch, whose sites may not be typical. A product can fall back until its by-product leaves, or until a further step uses it up, which is assumed to take a second. An H atom that splits off an arriving molecule on a metal is assumed not to return. This method's transition states missed our check against measurements: r²SCAN+rVV10 put 18 of 19, mostly of small molecules on silicon and metals, lower against the gas than experiments do, and was off by 0.38 eV on average (76% of their mean size, or 3.7 decades in a rate at 250 °C), and rev-vdW-DF2 by 0.30 eV (59%). A second check judged r²SCAN+rVV10's mean errors by pass marks that we fixed beforehand. Its measurements are mostly of small molecules, and its desorptions mostly of weakly bound ones, near 200 K. The 55 free-energy barriers to desorption from metals were 22% off, mostly too high, which passes, but is no better than guessing one value for all (rev-vdW-DF2 was 30% off, mostly too low, and misses). Without Au and Ag r²SCAN+rVV10's error is 32%, which would miss. The 31 on bare oxides and graphite were 18% off, which passes (rev-vdW-DF2 was 29% off, and misses). The 20 prefactors of desorption were 1.5 decades off, mostly too high, which only just passes, but is no better than guessing one value for all. The 16 free-energy barriers to a first reaction on metals were 26% off, mostly too low, which misses (rev-vdW-DF2 was 26% off, mostly too low, and misses). The 14 free-energy barriers to a layer's decomposition on metals were 51% off, mostly too high, which misses, and is no better than guessing one value for all (rev-vdW-DF2 was 50% off, and misses). The worst was four times too high, in a perfect layer that left its fragments no free site, and 3 more layers gave no value. The 10 chances that a precursor reacts at a collision were 4.2 decades off, too high in 8, which misses, and is no better than guessing one value for all (rev-vdW-DF2 was 4.0 decades off, too high in 8, and misses). About half of those references are our estimates from the dose that saturates a face, whereas the calculation is for its best site. The 12 chances that H₂ or CH₄ reacts at a collision with a metal were 1.6 decades off, too high in 12, which passes (rev-vdW-DF2 was 1.0 decades off, too high in 10, and passes). The 43 full layers' densities were 27% off, which misses. On metals the outcome was right for 42 of 43 molecules that react on heating, and 18 of 27 that leave whole, which misses. Another 5 of its slowest cases hadn't ended. No rate was checked for a precursor of Mo, Ru or Hf, on a native oxide, or for any precursor on a layer. These are calculated steps on ideal slabs, and no forecast of whether or where a film grows, even where the methods agree. A rule that we built on such steps called 22 of 50 published cases of selective deposition rightly (44%), where always saying “no selectivity” gets 25."], "members": [{"member": "amorphous Al₂O₃ with 7.2 OH per nm²", "note": "O–H* + SiMe₂(C₂H₄CF₃)(NMe₂) → O–SiMe₂(C₂H₄CF₃)* + HNMe₂. A stretch of its way has no located saddle, and a higher one may lie there. One of its bonds parts where no saddle was located, so its saddle is that of another stage.", "r²SCAN+rVV10": -0.67, "rev-vdW-DF2": -0.47, "optB88-vdW": -0.79, "HSE06-D3(BJ)": -0.54, "ωB97M-V": -0.72}, {"member": "amorphous HfO₂ with 6.7 OH per nm²", "note": "O–H* + SiMe₂(C₂H₄CF₃)(NMe₂) → O–SiMe₂(C₂H₄CF₃)* + HNMe₂. Its saddle is that of one stage of the reaction, and wasn't joined to the reactants and the product, so a higher one may lie on the way. ", "r²SCAN+rVV10": -0.41, "rev-vdW-DF2": -0.25, "optB88-vdW": -0.56, "HSE06-D3(BJ)": -0.47, "ωB97M-V": -0.5}, {"member": "amorphous SiO₂ with 4.1 OH per nm²", "note": "O–H* + SiMe₂(C₂H₄CF₃)(NMe₂) → O–SiMe₂(C₂H₄CF₃)* + HNMe₂. Its saddle is very loose, or another motion's.", "r²SCAN+rVV10": -0.69, "rev-vdW-DF2": -0.51, "optB88-vdW": -0.81, "HSE06-D3(BJ)": -0.54, "ωB97M-V": -0.67}, {"member": "amorphous Si₃N₄ with 4.3 NH₂ and 4.3 NH per nm²", "note": "N–H* + SiMe₂(C₂H₄CF₃)(NMe₂) → N–SiMe₂(C₂H₄CF₃)* + HNMe₂.", "r²SCAN+rVV10": 0.49, "rev-vdW-DF2": 0.55, "optB88-vdW": 0.3, "HSE06-D3(BJ)": 0.46, "ωB97M-V": 0.44}, {"member": "bare Cu(111)", "note": "SiMe₂(C₂H₄CF₃)(NMe₂) → C₇H₁₅F₃NSi* + H*, by C–H scission. The bound molecule comes within 2.6 Å of its periodic image, so its energy includes that contact.", "r²SCAN+rVV10": -0.12, "rev-vdW-DF2": 0.1, "optB88-vdW": -0.06}, {"member": "bare Mo(110)", "note": "SiMe₂(C₂H₄CF₃)(NMe₂) → C₇H₁₅F₃NSi* + H*, by C–H scission.", "r²SCAN+rVV10": -1.03, "rev-vdW-DF2": -0.78, "optB88-vdW": -0.82}, {"member": "bare Ru(0001)", "note": "SiMe₂(C₂H₄CF₃)(NMe₂) → C₇H₁₅F₃NSi* + H*, by C–H scission.", "r²SCAN+rVV10": -1.33, "rev-vdW-DF2": -0.89, "optB88-vdW": -0.89}, {"member": "bare TiN(100)", "note": "SiMe₂(C₂H₄CF₃)(NMe₂) → C₇H₁₅F₃NSi* + H*, by C–H scission, on the face's metal atoms. Another reaction is quicker, but mostly turns back (SiMe₂(C₂H₄CF₃)(NMe₂) → C₇H₁₅F₃NSi* + H*, by C–H scission, with the H going to the face's N).", "r²SCAN+rVV10": 0.1, "rev-vdW-DF2": 0.43, "optB88-vdW": 0.16}, {"member": "bare W(110)", "note": "SiMe₂(C₂H₄CF₃)(NMe₂) → C₇H₁₅F₃NSi* + H*, by C–H scission.", "r²SCAN+rVV10": -1.22, "rev-vdW-DF2": -0.87, "optB88-vdW": -0.87}, {"member": "methylated amorphous SiO₂ (a model of SiOCH), with 2.8 Si–CH₃ and 1.4 OH per nm²", "note": "O–H* + SiMe₂(C₂H₄CF₃)(NMe₂) → O–SiMe₂(C₂H₄CF₃)* + HNMe₂.", "r²SCAN+rVV10": -0.42, "rev-vdW-DF2": -0.38, "optB88-vdW": -0.72, "HSE06-D3(BJ)": -0.39, "ωB97M-V": -0.46}], "agreement": {"margin": 0.03, "all methods": {"on_each_member's_sign": {"agree": 9, "disagree": 1}, "on_each_pair's_order": {"agree": 40, "disagree": 2, "too_close_to_tell": 3}}, "rev-vdW-DF2 against r²SCAN+rVV10": {"on_each_member's_sign": {"agree": 9, "disagree": 1}, "on_each_pair's_order": {"agree": 42, "disagree": 0, "too_close_to_tell": 3}, "mean_difference": 0.223, "mean_absolute_difference_as_percent_of_the_mean_size": 34.4, "mean_absolute_difference_in_changes_between_members_as_percent_of_their_mean_size": 21.5}, "optB88-vdW against r²SCAN+rVV10": {"on_each_member's_sign": {"agree": 10, "disagree": 0}, "on_each_pair's_order": {"agree": 40, "disagree": 0, "too_close_to_tell": 5}, "mean_difference": 0.024, "mean_absolute_difference_as_percent_of_the_mean_size": 30.9, "mean_absolute_difference_in_changes_between_members_as_percent_of_their_mean_size": 41.5}, "HSE06-D3(BJ) against r²SCAN+rVV10": {"on_each_member's_sign": {"agree": 5, "disagree": 0}, "on_each_pair's_order": {"agree": 8, "disagree": 0, "too_close_to_tell": 2}, "mean_difference": 0.044, "mean_absolute_difference_as_percent_of_the_mean_size": 14.9, "mean_absolute_difference_in_changes_between_members_as_percent_of_their_mean_size": 22.1}, "ωB97M-V against r²SCAN+rVV10": {"on_each_member's_sign": {"agree": 5, "disagree": 0}, "on_each_pair's_order": {"agree": 8, "disagree": 0, "too_close_to_tell": 2}, "mean_difference": -0.042, "mean_absolute_difference_as_percent_of_the_mean_size": 9.3, "mean_absolute_difference_in_changes_between_members_as_percent_of_their_mean_size": 8.8}}}, {"quantity": "the fastest reaction's barrier from the bound molecule, in eV", "methods_and_checks": ["Plane-wave PAW DFT on slabs in the DFT code. Learned potentials proposed the structures, r²SCAN+rVV10 converged them, and any other method is a single point on those. Energies have no zero-point terms. The fastest of the searched reactions is taken for each member, by transition-state theory at 250 °C and 10 Pa, so its sort can change along the series. No rate can exceed the gas's collisions with a site. A star marks what is bound to the surface, and an amorphous face is one small patch, whose sites may not be typical. A product can fall back until its by-product leaves, or until a further step uses it up, which is assumed to take a second. An H atom that splits off an arriving molecule on a metal is assumed not to return. This method's transition states missed our check against measurements: r²SCAN+rVV10 put 18 of 19, mostly of small molecules on silicon and metals, lower against the gas than experiments do, and was off by 0.38 eV on average (76% of their mean size, or 3.7 decades in a rate at 250 °C), and rev-vdW-DF2 by 0.30 eV (59%). A second check judged r²SCAN+rVV10's mean errors by pass marks that we fixed beforehand. Its measurements are mostly of small molecules, and its desorptions mostly of weakly bound ones, near 200 K. The 55 free-energy barriers to desorption from metals were 22% off, mostly too high, which passes, but is no better than guessing one value for all (rev-vdW-DF2 was 30% off, mostly too low, and misses). Without Au and Ag r²SCAN+rVV10's error is 32%, which would miss. The 31 on bare oxides and graphite were 18% off, which passes (rev-vdW-DF2 was 29% off, and misses). The 20 prefactors of desorption were 1.5 decades off, mostly too high, which only just passes, but is no better than guessing one value for all. The 16 free-energy barriers to a first reaction on metals were 26% off, mostly too low, which misses (rev-vdW-DF2 was 26% off, mostly too low, and misses). The 14 free-energy barriers to a layer's decomposition on metals were 51% off, mostly too high, which misses, and is no better than guessing one value for all (rev-vdW-DF2 was 50% off, and misses). The worst was four times too high, in a perfect layer that left its fragments no free site, and 3 more layers gave no value. The 10 chances that a precursor reacts at a collision were 4.2 decades off, too high in 8, which misses, and is no better than guessing one value for all (rev-vdW-DF2 was 4.0 decades off, too high in 8, and misses). About half of those references are our estimates from the dose that saturates a face, whereas the calculation is for its best site. The 12 chances that H₂ or CH₄ reacts at a collision with a metal were 1.6 decades off, too high in 12, which passes (rev-vdW-DF2 was 1.0 decades off, too high in 10, and passes). The 43 full layers' densities were 27% off, which misses. On metals the outcome was right for 42 of 43 molecules that react on heating, and 18 of 27 that leave whole, which misses. Another 5 of its slowest cases hadn't ended. No rate was checked for a precursor of Mo, Ru or Hf, on a native oxide, or for any precursor on a layer. These are calculated steps on ideal slabs, and no forecast of whether or where a film grows, even where the methods agree. A rule that we built on such steps called 22 of 50 published cases of selective deposition rightly (44%), where always saying “no selectivity” gets 25."], "members": [{"member": "amorphous Al₂O₃ with 7.2 OH per nm²", "note": "O–H* + SiMe₂(C₂H₄CF₃)(NMe₂) → O–SiMe₂(C₂H₄CF₃)* + HNMe₂. A stretch of its way has no located saddle, and a higher one may lie there. One of its bonds parts where no saddle was located, so its saddle is that of another stage.", "r²SCAN+rVV10": 0.78, "rev-vdW-DF2": 0.75, "optB88-vdW": 0.78, "HSE06-D3(BJ)": 0.81, "ωB97M-V": 0.87}, {"member": "amorphous HfO₂ with 6.7 OH per nm²", "note": "O–H* + SiMe₂(C₂H₄CF₃)(NMe₂) → O–SiMe₂(C₂H₄CF₃)* + HNMe₂. Its saddle is that of one stage of the reaction, and wasn't joined to the reactants and the product, so a higher one may lie on the way. ", "r²SCAN+rVV10": 0.95, "rev-vdW-DF2": 0.79, "optB88-vdW": 0.87, "HSE06-D3(BJ)": 0.96, "ωB97M-V": 1.01}, {"member": "amorphous SiO₂ with 4.1 OH per nm²", "note": "O–H* + SiMe₂(C₂H₄CF₃)(NMe₂) → O–SiMe₂(C₂H₄CF₃)* + HNMe₂. Its saddle is very loose, or another motion's.", "r²SCAN+rVV10": 0.47, "rev-vdW-DF2": 0.6, "optB88-vdW": 0.58, "HSE06-D3(BJ)": 0.69, "ωB97M-V": 0.44}, {"member": "amorphous Si₃N₄ with 4.3 NH₂ and 4.3 NH per nm²", "note": "N–H* + SiMe₂(C₂H₄CF₃)(NMe₂) → N–SiMe₂(C₂H₄CF₃)* + HNMe₂.", "r²SCAN+rVV10": 1.38, "rev-vdW-DF2": 1.31, "optB88-vdW": 1.36, "HSE06-D3(BJ)": 1.36, "ωB97M-V": 1.4}, {"member": "bare Cu(111)", "note": "SiMe₂(C₂H₄CF₃)(NMe₂) → C₇H₁₅F₃NSi* + H*, by C–H scission. The bound molecule comes within 2.6 Å of its periodic image, so its energy includes that contact.", "r²SCAN+rVV10": 1.01, "rev-vdW-DF2": 0.89, "optB88-vdW": 0.96}, {"member": "bare Mo(110)", "note": "SiMe₂(C₂H₄CF₃)(NMe₂) → C₇H₁₅F₃NSi* + H*, by C–H scission.", "r²SCAN+rVV10": 0.45, "rev-vdW-DF2": 0.43, "optB88-vdW": 0.51}, {"member": "bare Ru(0001)", "note": "SiMe₂(C₂H₄CF₃)(NMe₂) → C₇H₁₅F₃NSi* + H*, by C–H scission.", "r²SCAN+rVV10": 0.31, "rev-vdW-DF2": 0.34, "optB88-vdW": 0.46}, {"member": "bare TiN(100)", "note": "SiMe₂(C₂H₄CF₃)(NMe₂) → C₇H₁₅F₃NSi* + H*, by C–H scission, on the face's metal atoms. Another reaction is quicker, but mostly turns back (SiMe₂(C₂H₄CF₃)(NMe₂) → C₇H₁₅F₃NSi* + H*, by C–H scission, with the H going to the face's N).", "rev-vdW-DF2": 1.53, "optB88-vdW": 1.54}, {"member": "bare W(110)", "note": "SiMe₂(C₂H₄CF₃)(NMe₂) → C₇H₁₅F₃NSi* + H*, by C–H scission.", "r²SCAN+rVV10": 0.32, "rev-vdW-DF2": 0.34, "optB88-vdW": 0.43}, {"member": "methylated amorphous SiO₂ (a model of SiOCH), with 2.8 Si–CH₃ and 1.4 OH per nm²", "note": "O–H* + SiMe₂(C₂H₄CF₃)(NMe₂) → O–SiMe₂(C₂H₄CF₃)* + HNMe₂.", "r²SCAN+rVV10": 0.51, "rev-vdW-DF2": 0.5, "optB88-vdW": 0.44, "HSE06-D3(BJ)": 0.56, "ωB97M-V": 0.45}]}, {"quantity": "the fastest reaction's effective free-energy barrier G at 250 °C and 10 Pa, in eV, such that its rate for a site is (kT/h) exp(−G/kT)", "methods_and_checks": ["Plane-wave PAW DFT on slabs in the DFT code. Learned potentials proposed the structures, r²SCAN+rVV10 converged them, and any other method is a single point on those. Energies have no zero-point terms. The fastest of the searched reactions is taken for each member, by transition-state theory at 250 °C and 10 Pa, so its sort can change along the series. No rate can exceed the gas's collisions with a site. A star marks what is bound to the surface, and an amorphous face is one small patch, whose sites may not be typical. A product can fall back until its by-product leaves, or until a further step uses it up, which is assumed to take a second. An H atom that splits off an arriving molecule on a metal is assumed not to return. This method's transition states missed our check against measurements: r²SCAN+rVV10 put 18 of 19, mostly of small molecules on silicon and metals, lower against the gas than experiments do, and was off by 0.38 eV on average (76% of their mean size, or 3.7 decades in a rate at 250 °C), and rev-vdW-DF2 by 0.30 eV (59%). A second check judged r²SCAN+rVV10's mean errors by pass marks that we fixed beforehand. Its measurements are mostly of small molecules, and its desorptions mostly of weakly bound ones, near 200 K. The 55 free-energy barriers to desorption from metals were 22% off, mostly too high, which passes, but is no better than guessing one value for all (rev-vdW-DF2 was 30% off, mostly too low, and misses). Without Au and Ag r²SCAN+rVV10's error is 32%, which would miss. The 31 on bare oxides and graphite were 18% off, which passes (rev-vdW-DF2 was 29% off, and misses). The 20 prefactors of desorption were 1.5 decades off, mostly too high, which only just passes, but is no better than guessing one value for all. The 16 free-energy barriers to a first reaction on metals were 26% off, mostly too low, which misses (rev-vdW-DF2 was 26% off, mostly too low, and misses). The 14 free-energy barriers to a layer's decomposition on metals were 51% off, mostly too high, which misses, and is no better than guessing one value for all (rev-vdW-DF2 was 50% off, and misses). The worst was four times too high, in a perfect layer that left its fragments no free site, and 3 more layers gave no value. The 10 chances that a precursor reacts at a collision were 4.2 decades off, too high in 8, which misses, and is no better than guessing one value for all (rev-vdW-DF2 was 4.0 decades off, too high in 8, and misses). About half of those references are our estimates from the dose that saturates a face, whereas the calculation is for its best site. The 12 chances that H₂ or CH₄ reacts at a collision with a metal were 1.6 decades off, too high in 12, which passes (rev-vdW-DF2 was 1.0 decades off, too high in 10, and passes). The 43 full layers' densities were 27% off, which misses. On metals the outcome was right for 42 of 43 molecules that react on heating, and 18 of 27 that leave whole, which misses. Another 5 of its slowest cases hadn't ended. No rate was checked for a precursor of Mo, Ru or Hf, on a native oxide, or for any precursor on a layer. These are calculated steps on ideal slabs, and no forecast of whether or where a film grows, even where the methods agree. A rule that we built on such steps called 22 of 50 published cases of selective deposition rightly (44%), where always saying “no selectivity” gets 25."], "members": [{"member": "amorphous Al₂O₃ with 7.2 OH per nm²", "note": "O–H* + SiMe₂(C₂H₄CF₃)(NMe₂) → O–SiMe₂(C₂H₄CF₃)* + HNMe₂. A stretch of its way has no located saddle, and a higher one may lie there. One of its bonds parts where no saddle was located, so its saddle is that of another stage. In r²SCAN+rVV10 that rate is 10^-0.6 s⁻¹.", "r²SCAN+rVV10": 1.42, "rev-vdW-DF2": 1.61, "optB88-vdW": 1.29, "HSE06-D3(BJ)": 1.55, "ωB97M-V": 1.36}, {"member": "amorphous HfO₂ with 6.7 OH per nm²", "note": "O–H* + SiMe₂(C₂H₄CF₃)(NMe₂) → O–SiMe₂(C₂H₄CF₃)* + HNMe₂. Its saddle is that of one stage of the reaction, and wasn't joined to the reactants and the product, so a higher one may lie on the way. In r²SCAN+rVV10 that rate is 10^-1.4 s⁻¹.", "r²SCAN+rVV10": 1.5, "rev-vdW-DF2": 1.66, "optB88-vdW": 1.36, "HSE06-D3(BJ)": 1.44, "ωB97M-V": 1.42}, {"member": "amorphous SiO₂ with 4.1 OH per nm²", "note": "O–H* + SiMe₂(C₂H₄CF₃)(NMe₂) → O–SiMe₂(C₂H₄CF₃)* + HNMe₂. Its saddle is very loose, or another motion's. In r²SCAN+rVV10 that rate is 10^1.1 s⁻¹.", "r²SCAN+rVV10": 1.23, "rev-vdW-DF2": 1.42, "optB88-vdW": 1.11, "HSE06-D3(BJ)": 1.38, "ωB97M-V": 1.25}, {"member": "amorphous Si₃N₄ with 4.3 NH₂ and 4.3 NH per nm²", "note": "N–H* + SiMe₂(C₂H₄CF₃)(NMe₂) → N–SiMe₂(C₂H₄CF₃)* + HNMe₂. In r²SCAN+rVV10 that rate is 10^-9.4 s⁻¹.", "r²SCAN+rVV10": 2.33, "rev-vdW-DF2": 2.39, "optB88-vdW": 2.14, "HSE06-D3(BJ)": 2.3, "ωB97M-V": 2.28}, {"member": "bare Cu(111)", "note": "SiMe₂(C₂H₄CF₃)(NMe₂) → C₇H₁₅F₃NSi* + H*, by C–H scission. In r²SCAN+rVV10 that rate is 10^0.0 s⁻¹. By r²SCAN+rVV10 at 250 °C its H could return within a second, so its rate holds only if that H is carried off. The bound molecule comes within 2.6 Å of its periodic image, so its energy includes that contact.", "r²SCAN+rVV10": 1.35, "rev-vdW-DF2": 1.58, "optB88-vdW": 1.42}, {"member": "bare Mo(110)", "note": "SiMe₂(C₂H₄CF₃)(NMe₂) → C₇H₁₅F₃NSi* + H*, by C–H scission. In r²SCAN+rVV10 that rate is 10^4.2 s⁻¹.", "r²SCAN+rVV10": 0.92, "rev-vdW-DF2": 0.92, "optB88-vdW": 0.92}, {"member": "bare Ru(0001)", "note": "SiMe₂(C₂H₄CF₃)(NMe₂) → C₇H₁₅F₃NSi* + H*, by C–H scission. In r²SCAN+rVV10 that rate is 10^4.2 s⁻¹.", "r²SCAN+rVV10": 0.92, "rev-vdW-DF2": 0.92, "optB88-vdW": 0.92}, {"member": "bare TiN(100)", "note": "SiMe₂(C₂H₄CF₃)(NMe₂) → C₇H₁₅F₃NSi* + H*, by C–H scission, on the face's metal atoms. Another reaction is quicker, but mostly turns back (SiMe₂(C₂H₄CF₃)(NMe₂) → C₇H₁₅F₃NSi* + H*, by C–H scission, with the H going to the face's N). In r²SCAN+rVV10 that rate is 10^-4.2 s⁻¹.", "rev-vdW-DF2": 2.11, "optB88-vdW": 1.85}, {"member": "bare W(110)", "note": "SiMe₂(C₂H₄CF₃)(NMe₂) → C₇H₁₅F₃NSi* + H*, by C–H scission. In r²SCAN+rVV10 that rate is 10^4.2 s⁻¹.", "r²SCAN+rVV10": 0.92, "rev-vdW-DF2": 0.92, "optB88-vdW": 0.92}, {"member": "methylated amorphous SiO₂ (a model of SiOCH), with 2.8 Si–CH₃ and 1.4 OH per nm²", "note": "O–H* + SiMe₂(C₂H₄CF₃)(NMe₂) → O–SiMe₂(C₂H₄CF₃)* + HNMe₂. In r²SCAN+rVV10 that rate is 10^-0.6 s⁻¹.", "r²SCAN+rVV10": 1.42, "rev-vdW-DF2": 1.46, "optB88-vdW": 1.12, "HSE06-D3(BJ)": 1.45, "ωB97M-V": 1.38}]}]}